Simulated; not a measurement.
{"property": "core-level binding energies and their shifts (XPS)", "surface": "bare monoclinic HfO₂(-111)", "species": "Ta(NMe2)5 (pentakis(dimethylamido)tantalum), adsorbed whole. Its Ta is bonded to 1 O of the surface; 2 of its N are each bonded to 1 Hf of the surface.", "structure_from": "r²SCAN+rVV10 in our DFT code relaxed it, after a search with a learned potential. It's the lowest structure found in which the adsorbate stays whole, and its reactions, which may lead lower, weren't searched for. In that functional it lies at -2.60 eV from the clean slab and the free adsorbate.", "series": ["Core levels after adsorption of compounds of Ta on bare monoclinic HfO₂(-111), changing the ligands", "Core levels after adsorption of Ta(NMe2)5 on bare oxides, changing the oxide", "Core levels after adsorption of Ta(NMe2)5 on monoclinic HfO₂(-111), changing how the surface is ended"], "slab": "The slab was cut from the bulk crystal, with 3 trilayers, of which the lowest is held. Its back is bare and relaxed. Here its cell has 72 O, 36 Hf, Ta, 10 C, 5 N and 30 H in all, on 1.31 nm², which makes 0.76 of the added species per nm².", "definition": "A binding energy is the energy that takes one electron out of that atom's core shell, with the other electrons relaxed and the nuclei held, as in the main line of an X-ray photoelectron spectrum (XPS). It counts from the clean face's vacuum level, with the substrate's own lines held where they are on the clean face, as spectra are aligned in practice. A measured spectrum counts from the sample's Fermi level, and so lies several eV lower, so it's the distances between the lines here, the substrate's included, that compare with one. A shift is this line less the other, so that a positive one is a higher binding energy. Its initial-state part is the change in the depth of the shell's Kohn–Sham level without a hole, and its final-state part is the rest, which is negative where the hole is better screened. Satellites, multiplets and vibrations are left out.", "method": "Plane-wave PAW DFT in VASP 6.6.1, in r²SCAN, HSE06 and PBEsol, all on that one structure, with a cutoff of 450 eV, real-space projectors, Gaussian smearing of 0.05 eV, the Γ point, and the Coulomb kernel cut off across the vacuum. The PAW files are O, Hf_sv_GW, Ta_pv, C, N_GW and H. Each energy is the difference of two self-consistent total energies, with and without the hole (ΔSCF). The hole is spherical and has no spin, and the rest of the core is frozen. The runs have no spin. The electron leaves the slab. Our own classical correction turns the thin slab, with a hole in every cell, into a thick solid with one hole. It treats the hole as a charge in a layered dielectric (after Komsa and Pasquarello, Phys. Rev. Lett. 110, 095505, 2013), whose permittivity is the slab's own answer to a field in r²SCAN. With a hole the bands' fillings are held, with few or no empty bands, so VASP's warnings of too few bands and of their order are expected. The energy is minimised until a step gains under 3 meV, or for at most 16 steps (twice, if those still gain over 30), in PBEsol from the ground state's orbitals, and then in each other functional from the last one's. That aims at the state which grows out of the ground state, though where the hole pulls an empty level down, electrons can drift into it. Charges are Bader's, from critic2, and count the hole's own. They're only a rough guide to a shift, since a hole makes its atom's basin swell, and the border between two atoms of one element moves easily. So a species' gain of Bader electrons overstates what the hole draws from the slab, most of all where its atom is bonded to the surface. A bond here is a distance within about 0.4 Å of the sum of two covalent radii.", "scale": "The calculation gives only differences, so each functional is made to match one measured line of each element, which no shift depends on: Ta 4f7/2 at 21.6 eV from the Fermi level in tantalum (as given by the X-Ray Data Booklet), with HSE06 made to match r²SCAN on TaCl5 gas instead; N 1s at 405.52 eV in NH3 gas (as given by Jana and Herbert, 2023); C 1s at 290.84 eV in CH4 gas (as given by Wang and Chong, 2025); Hf 4f7/2 at 14.2 eV from the Fermi level in hafnium (as given by the X-Ray Data Booklet), with HSE06 made to match r²SCAN on HfCl4 gas instead; O 1s at 539.9 eV in H2O gas (as given by Ozaki et al., 2016). ", "known_errors": "Our lab check was on OH, water and small molecules on oxides, half of them on TiO₂. r²SCAN missed 14 measured shifts between two lines of one element in one sample by 0.30 eV on average, or 11% of their mean size (HSE06 by 0.31 eV and PBEsol by 0.29 eV), and by 1.1 at most, and had the right sign in 14 of the 14 of 0.2 eV or more. It missed 4 distances between lines of unlike elements by 0.34 eV on average, or 0.16% (HSE06 by 0.26 eV and PBEsol by 0.53 eV), and by 0.5 at most. That met our own marks. It had no case like this one, with such a species on this sort of substrate, so these values' errors may be larger. A transition metal's own line in a compound is less sure: r²SCAN missed 6 measured shifts of Ti, Cr, Fe and Co between gases by 0.45 eV on average, or 18% (HSE06 by 0.30 eV). The scale of Ta and Hf is set in a metallic crystal, and carries over to other materials less well. On such scales r²SCAN's binding energies of gases were off from measurements by -0.1 to +0.1 eV for Sn, -1.2 to -0.3 eV for Ti, -1.1 to -0.3 eV for Cr, +0.3 to +0.4 eV for Fe and +0.2 to +0.9 eV for Co (at most 0.3%), and no other element was tested. A distance between such a line and another element's has that error too, and shifts between like compounds should be surer. On the molecules by which we chose the PAW files, r²SCAN's shifts differed on average from those of all-electron PySCF, whose whole core relaxes, by 0.19 eV for Ta (6%; 3 molecules; 0.07 eV in the final-state part alone), 0.04 eV for N (1%; 8 molecules; 0.02 eV in the final-state part alone), 0.05 eV for C (1%; 10 molecules; 0.03 eV in the final-state part alone), 0.04 eV for Hf (2%; 3 molecules; 0.25 eV in the final-state part alone) and 0.03 eV for O (2%; 8 molecules; 0.05 eV in the final-state part alone). In tests on a few insulators and semiconductors, a line moved by 0.03 eV on average and 0.16 at most with the holes twice as far apart, at the same coverage (21 holes, in PBEsol); by 0.03 eV on average and 0.10 at most with a thicker slab (9 holes, in PBEsol); by 0.01 eV on average and 0.08 at most with a finer k-mesh (15 holes, in PBEsol); by 0.03 eV on average and 0.13 at most with a cutoff of 600 eV and exact projectors (9 holes, in r²SCAN). Between our thin slabs of one compound, the distance of the substrate's own lines from each other varies by up to about 0.4 eV (0.7 in SrTiO₃). No shift of a surface species from a free molecule was checked against measurements, and such a one also has the error of the face's vacuum level. The lines are for this coverage, and include the field of the species in the other cells. In three PBEsol tests outside metals, a quarter of the coverage moved a line by 0.14 to 0.37 eV, or 14 to 27% of the species' change to the vacuum level. A line also depends on its structure: bonds 0.02 Å shorter moved one molecule's Hf 4f by 0.22 eV.", "doubts_on_the_structure": ["It counts as whole, but has 2 Ta–N bonds stretched by over 18%, and so has gone part of the way to a reaction."], "substrate": {"about": "Its own lines are of a hole on one atom near the clean slab's middle, which is only 4 Å under its outermost atoms, moved by their initial-state shifts to the mean of that element's atoms there.", "binding_energy_eV": {"Hf 4f7/2": {"r²SCAN": 21.57, "HSE06": 21.54, "PBEsol": 21.24}, "O 1s": {"r²SCAN": 535.48, "HSE06": 535.48, "PBEsol": 535.65}}, "standard_deviation_of_those_atoms'_levels_in_r²SCAN_eV": {"Hf": 0.1, "O": 0.33}, "electronic_permittivity_in_the_slab's_middle_in_r²SCAN": 4.6, "change_of_the_vacuum_level_from_the_clean_face's_in_r²SCAN_eV": -1.01}, "lines": [{"line": "Ta 4f7/2", "atom": "Ta1", "which_is": "Ta in Ta(NMe2)5, bonded to 5 N, and to O of the surface", "atoms_like_it_with_itself": 1, "bond_lengths_ang": {"N": [2.01, 2.02, 2.03, 2.43, 2.46], "surface O": [1.99]}, "height_over_the_clean_face's_outermost_heavy_atom_ang": 2.0, "binding_energy_eV": {"r²SCAN": 30.39, "HSE06": 30.38, "PBEsol": 29.86}, "shifts": [{"from": "free Ta(NMe2)5's Ta bonded to 5 N", "eV": {"r²SCAN": 1.01, "HSE06": 1.04, "PBEsol": 0.96}, "initial-state_part_in_r²SCAN_eV": 1.96, "final-state_part_in_r²SCAN_eV": -0.95}], "in_r²SCAN": {"bader_charge_without_and_with_the_hole_e": [2.66, 2.38], "species'_gain_of_bader_electrons_with_the_hole": 0.28, "correction_for_the_hole's_images_already_included_eV": 2.81}}, {"line": "N 1s", "atom": "N2", "which_is": "N in Ta(NMe2)5, bonded to 2 C and Ta, and to Hf of the surface", "atoms_like_it_with_itself": 2, "bond_lengths_ang": {"C": [1.48, 1.49], "Ta": [2.46], "surface Hf": [2.32]}, "height_over_the_clean_face's_outermost_heavy_atom_ang": 1.3, "binding_energy_eV": {"r²SCAN": 402.83, "HSE06": 402.91, "PBEsol": 402.98}, "shifts": [{"from": "free Ta(NMe2)5's N bonded to 2 C and Ta (the mean of 5 such atoms, at 402.88 eV in r²SCAN, which lie from 402.74 to 403.32)", "eV": {"r²SCAN": -0.06, "HSE06": -0.03, "PBEsol": -0.07}, "initial-state_part_in_r²SCAN_eV": 0.93, "final-state_part_in_r²SCAN_eV": -0.99}], "in_r²SCAN": {"bader_charge_without_and_with_the_hole_e": [-1.27, -1.19], "species'_gain_of_bader_electrons_with_the_hole": 0.2, "range_of_the_like_atoms'_initial-state_shifts_from_this_one_eV": [0.0, 0.17], "correction_for_the_hole's_images_already_included_eV": 2.68}}, {"line": "C 1s", "atom": "C3", "which_is": "C in Ta(NMe2)5, bonded to 3 H and N", "atoms_like_it_with_itself": 9, "bond_lengths_ang": {"H": [1.08, 1.1, 1.1], "N": [1.45]}, "height_over_the_clean_face's_outermost_heavy_atom_ang": 4.5, "binding_energy_eV": {"r²SCAN": 290.8, "HSE06": 290.82, "PBEsol": 290.78}, "shifts": [{"from": "free Ta(NMe2)5's C bonded to 3 H and N", "initial-state_part_in_r²SCAN_eV": 1.04, "final-state_part_in_r²SCAN_eV": -0.91}], "in_r²SCAN": {"bader_charge_without_and_with_the_hole_e": [0.4, -0.76], "species'_gain_of_bader_electrons_with_the_hole": 0.19, "range_of_the_like_atoms'_initial-state_shifts_from_this_one_eV": [-0.53, 0.11], "correction_for_the_hole's_images_already_included_eV": 3.0}}, {"line": "C 1s", "atom": "C4", "which_is": "C in Ta(NMe2)5, bonded to 3 H and N", "atoms_like_it_with_itself": 1, "bond_lengths_ang": {"H": [1.09, 1.1, 1.1], "N": [1.43]}, "height_over_the_clean_face's_outermost_heavy_atom_ang": 1.6, "binding_energy_eV": {"r²SCAN": 290.89, "HSE06": 290.93, "PBEsol": 290.8}, "shifts": [{"from": "free Ta(NMe2)5's C bonded to 3 H and N", "eV": {"HSE06": 0.24, "PBEsol": 0.15}, "initial-state_part_in_r²SCAN_eV": 1.54, "final-state_part_in_r²SCAN_eV": -1.32}], "in_r²SCAN": {"bader_charge_without_and_with_the_hole_e": [0.44, -0.73], "species'_gain_of_bader_electrons_with_the_hole": 0.14, "correction_for_the_hole's_images_already_included_eV": 2.68}}, {"line": "N 1s", "atom": "N5", "which_is": "N in Ta(NMe2)5, bonded to 2 C and Ta", "atoms_like_it_with_itself": 3, "bond_lengths_ang": {"C": [1.43, 1.46], "Ta": [2.02]}, "height_over_the_clean_face's_outermost_heavy_atom_ang": 2.3, "binding_energy_eV": {"r²SCAN": 403.29, "HSE06": 403.31, "PBEsol": 403.43}, "shifts": [{"from": "free Ta(NMe2)5's N bonded to 2 C and Ta (the mean of 5 such atoms, at 402.88 eV in r²SCAN, which lie from 402.74 to 403.32)", "eV": {"r²SCAN": 0.4, "HSE06": 0.37, "PBEsol": 0.38}, "initial-state_part_in_r²SCAN_eV": 1.41, "final-state_part_in_r²SCAN_eV": -1.01}], "in_r²SCAN": {"bader_charge_without_and_with_the_hole_e": [-1.27, -1.19], "species'_gain_of_bader_electrons_with_the_hole": 0.18, "range_of_the_like_atoms'_initial-state_shifts_from_this_one_eV": [-0.18, 0.01], "correction_for_the_hole's_images_already_included_eV": 2.78}}, {"line": "Hf 4f7/2", "atom": "Hf6", "which_is": "surface Hf bonded to 6 O, and to N of the species", "atoms_like_it_with_itself": 2, "bond_lengths_ang": {"O": [2.1, 2.12, 2.17, 2.18, 2.19, 2.19], "species N": [2.31]}, "height_over_the_clean_face's_outermost_heavy_atom_ang": -0.8, "binding_energy_eV": {"r²SCAN": 21.45, "HSE06": 21.44, "PBEsol": 21.12}, "shifts": [{"from": "the substrate's own line", "eV": {"r²SCAN": -0.12, "HSE06": -0.1, "PBEsol": -0.12}, "initial-state_part_in_r²SCAN_eV": -0.08, "final-state_part_in_r²SCAN_eV": -0.04}], "in_r²SCAN": {"bader_charge_without_and_with_the_hole_e": [2.65, 2.77], "range_of_the_like_atoms'_initial-state_shifts_from_this_one_eV": [0.0, 0.05], "correction_for_the_hole's_images_already_included_eV": 2.51}}, {"line": "O 1s", "atom": "O7", "which_is": "surface O bonded to 2 Hf, and to Ta of the species", "atoms_like_it_with_itself": 1, "bond_lengths_ang": {"Hf": [2.13, 2.19], "species Ta": [1.99]}, "height_over_the_clean_face's_outermost_heavy_atom_ang": 0.1, "binding_energy_eV": {"r²SCAN": 535.23, "HSE06": 535.22, "PBEsol": 535.36}, "shifts": [{"from": "the substrate's own line", "eV": {"r²SCAN": -0.25, "HSE06": -0.26, "PBEsol": -0.29}, "initial-state_part_in_r²SCAN_eV": -0.17, "final-state_part_in_r²SCAN_eV": -0.08}], "in_r²SCAN": {"bader_charge_without_and_with_the_hole_e": [-1.28, -0.79], "correction_for_the_hole's_images_already_included_eV": 2.62}}], "agreement_of_the_functionals": {"shifts_whose_sign_they_agree_on": 6, "shifts_whose_sign_they_disagree_on": 0, "other_shifts_within_0.1_eV_of_zero_in_one_or_more": 1, "their_mean_span": "0.04 eV, or 14% of the shifts' mean size"}, "clean_face's_top_atoms'_binding_energies_in_r²SCAN_eV": ["O bonded to 2 Hf, 0.0 Å deep: 534.35", "Hf bonded to 6 O, 1.4 Å deep: 21.67", "O bonded to 3 Hf, 0.5 Å deep: 535.17", "Hf bonded to 7 O, 1.4 Å deep: 21.33", "O bonded to 4 Hf, 2.2 Å deep: 535.37", "O bonded to 3 Hf, 1.0 Å deep: 535.04", "O bonded to 3 Hf, 2.5 Å deep: 535.28"], "structure": {"about": "In Å, with z along the outward normal. The atoms with lines are numbered, and the rest of the species and the slab's nearest atoms follow.", "cell_ang": [[11.87, 0.0, 0.0], [-4.945, 11.033, 0.0], [0.0, 0.0, 25.0]], "atoms": ["Ta1 0.00 0.00 0.00", "N2 -1.27 -1.99 -0.70", "C3 -1.92 0.50 2.46", "C4 1.98 -2.36 -0.45", "N5 1.56 -1.23 0.34", "Hf6 -1.19 1.68 -2.82", "O7 0.42 0.53 -1.87", "C 1.16 2.06 2.05", "N 1.13 1.49 0.72", "C 2.18 2.13 -0.07", "H 0.97 3.14 2.01", "H 0.40 1.60 2.68", "H 2.14 1.93 2.52", "H 2.22 1.70 -1.07", "H 3.16 2.00 0.41", "H 2.01 3.21 -0.14", "C -3.14 1.65 -0.43", "N -1.67 1.68 -0.56", "C -1.27 2.97 0.05", "H -3.49 1.52 0.60", "H -3.58 0.81 -0.98", "H -3.59 2.58 -0.79", "H -0.27 3.25 -0.26", "H -1.27 2.93 1.15", "H -1.96 3.76 -0.25", "C 2.60 -0.98 1.32", "H 1.30 -2.48 -1.29", "H 2.03 -3.30 0.11", "H 3.00 -2.18 -0.82", "H 2.86 -1.90 1.85", "H 2.28 -0.25 2.06", "H 3.52 -0.62 0.84", "N -0.85 -0.24 1.83", "C -0.40 -1.25 2.79", "H -2.16 1.40 1.91", "H -1.65 0.79 3.48", "H -2.84 -0.11 2.54", "H -1.23 -1.90 3.09", "H 0.39 -1.87 2.38", "H -0.03 -0.77 3.71", "C -0.91 -3.28 -0.06", "C -2.62 -1.72 -0.13", "H -0.07 -3.77 -0.54", "H -0.68 -3.15 1.00", "H -1.75 -3.98 -0.13", "H -3.39 -2.37 -0.58", "H -2.63 -1.90 0.95", "H -2.91 -0.69 -0.29", "O -0.11 0.86 -4.42", "O 0.24 3.25 -2.85", "Hf 1.56 -0.14 -3.54", "O -2.23 3.57 -2.57", "O -2.93 1.74 -4.14", "O -2.27 -0.22 -2.66", "Hf -1.67 -2.27 -2.97", "O 0.33 -1.75 -3.30", "O -0.42 -4.07 -2.93", "Hf 1.46 -3.55 -3.50", "O -2.89 -3.92 -2.45", "O 3.36 -3.98 -2.63", "Hf 4.56 -2.07 -2.91", "O -8.50 -0.17 -2.46", "Hf -4.16 0.15 -3.47", "O -5.15 4.40 -2.02", "O 3.99 3.41 -2.55", "O 6.05 -2.97 -2.00", "O 2.54 1.81 -3.94", "Hf -4.10 3.62 -3.50", "O -5.29 1.94 -3.24", "Hf 2.12 3.80 -3.44", "Hf -7.29 1.37 -3.17", "O 2.70 -1.95 -4.16"]}, "run_times": ["the ground state of a slab in VASP, in PBEsol and then r²SCAN and then HSE06, with its answer to a field (154 atoms): 3,246 s on 16 vCPUs (Intel Xeon).", "a core hole of a slab in VASP, in PBEsol and then r²SCAN and then HSE06, 7 runs (154 atoms): 2,459 to 4,222 s each on 16 vCPUs (AMD EPYC, Intel Xeon)."]}